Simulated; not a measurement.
{"formula": "Ba6As2NBr3", "space_group": "C2/m", "property": "spin–orbit splittings at the band edges", "method": {"name": "r²SCAN with spin–orbit coupling", "program": "dft", "known_error": "In our tests on 11 semiconductors with no atom heavier than tellurium, r²SCAN's split-off energies were typically 5% under the measured ones (in Carrier and Wei, arXiv:cond-mat/0403409), while its gaps are usually too narrow, and its spin splittings have had only one test against measurement (Sakano et al., arXiv:1205.3005)."}, "notes": ["The bands, and so the gap, were made self-consistent with spin–orbit coupling, with no atom moved.", "The crystal has an inversion, which with time reversal keeps every level twofold, so no band's spins are split.", "Coordinates of k are in the reciprocal axes of the conventional cell.", "The remaining notes are on the crystal's structure and ground state.", "The gap in r²SCAN+rVV10 is typically 20 to 30% too narrow, by our tests."], "values": {"r²SCAN_gap_without_the_coupling_eV": 1.39, "r²SCAN_gap_with_the_coupling_eV": 1.38, "valence_top_at": "near k = (0.65, 0.02, −0.42)", "conduction_bottom_at": "zone-boundary point k = (0, 1, 0)", "valence_spin_splitting_meV": 0, "valence_spin_splitting_coefficient_α_eV_Å": 0, "conduction_spin_splitting_meV": 0, "conduction_spin_splitting_coefficient_α_eV_Å": 0}, "structure": {"cell": {"a": 7.863, "b": 13.63, "c": 8.267, "beta": 108.7}, "sites": [["Ba", "4i", 0.2292, 0, 0.7959], ["Ba", "8j", 0.2198, 0.1505, 0.2066], ["As", "4g", 0, 0.3336, 0], ["N", "2a", 0, 0, 0], ["Br", "2d", 0, 0.5, 0.5], ["Br", "4h", 0, 0.1716, 0.5]], "relaxed_in": "r²SCAN+rVV10", "starting_structure": "a calculated one from the Alexandria database"}, "ground_state": {"method": "r²SCAN+rVV10", "program": "dft", "energy_above_hull_meV_per_atom": 32, "magnetic_order": "none"}, "notes_on_the_results": {"notes": ["Without the coupling, neither edge is a threefold level that lies clear of the other bands, so no split-off energy is given."]}, "run_times": {"this_property": ["r²SCAN single point, 2 runs (12 atoms): 11 s (3×3×3 k-mesh) and 20 s (100 k-points) on 4 vCPUs (Intel Xeon).", "r²SCAN single point with band energies, 3 runs (12 atoms, 3×3×3 k-mesh): from 5 s (bands at 50 k-points) to 13 s (bands at 82 k-points) on 16 vCPUs, summing to 26 s.", "r²SCAN+SOC single point with band energies (12 atoms, 3×3×3 k-mesh, with a search for the band edges over many further k-points): 26 s on 16 vCPUs (Intel Xeon).", "Together these used 16 vCPU-minutes."]}}